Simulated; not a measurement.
{"material": "PtSeTe on PtSeS", "family": "stacked monolayers of transition-metal dichalcogenides", "design": {"first": "PtSeS", "second": "PtSeTe"}, "what": "The band offsets of one monolayer on another. The barrier for an electron is the second sheet's conduction edge less the first's, and for a hole the first's valence edge less the second's. Where a sheet's two faces are of different elements, the one named last faces the other sheet. A polar sheet's free structure may be given either way up. No sheet's stability was tested. Structures are Cartesian, in Å.", "method": "Each free sheet is relaxed in r²SCAN+rVV10 within its structure type, after a rough relaxation in PBEsol. Its band edges against the vacuum are HSE06's, with r²SCAN's shift by spin–orbit coupling. A slightly strained common cell, relaxed in r²SCAN+rVV10, adds the dipole that joining makes. It stands for a twisted or incommensurate stack, on which the spacing and binding depend. The sheets' mixing of states and screening of each other are left out, as are excitons, and an alloy is one ordered cell. All is in VASP, without spin polarisation.", "check_against_measurements": {"summary": "Five measured barriers for electrons, all between dichalcogenides of Mo, W or Pt, were missed by 0.07 eV on average, and the difference between two that share a sheet by 0.13 eV, against 0.29 for predicting no change. Three are differences of excitons' energies that neglect their binding, so are probably too small (Baranowski 2017, Catanzaro 2023, Zhao 2024), one is converted from a valence offset (Li 2021, with Goryca 2019's gaps), and the only one from tunnelling spectra was missed by 0.26 eV (Zhang 2025). No polar sheet, no sheet of Zr, Hf or Pd, and no gap or binding energy was checked.", "properties": {"barrier for electrons": {"bar": "missed, with only five measured junctions and four independent changes, where it asks for six of each (their error in a change was 0.13 eV, against 0.29 for predicting none)", "least_change_taken_as_resolved": "0.3 eV"}}, "failed": {"barrier for holes": "an error in a change of 1.12 eV, against a bar of 0.35 and 1.07 for predicting no change, mostly through three doubtful measurements among nine"}}, "first": {"name": "PtSeS", "formula": "PtSeS", "structure_type": "octahedra, like CdI₂", "edges_against_the_facing_vacuum_eV": {"r2SCAN": {"valence": -6.623, "conduction": -4.838}, "HSE06": {"valence": -6.923, "conduction": -4.655}, "HSE06_with_spin_orbit_shift": {"valence": -6.786, "conduction": -4.675}}, "edges_in_this_cell's_zone": ["Γ", "0.45 Å⁻¹ from Γ"], "gap_eV": 2.111, "least_direct_gap_eV": 2.29, "vacuum_rise_from_far_to_facing_side_eV": 0.744, "before_relaxing": {"symbols": ["S", "Pt", "Se"], "cell": [[3.4463, 0.0, 0.0], [-1.72315, 2.984583, 0.0], [0.0, 0.0, 16.970596]], "positions": [[-0.0, 1.989722, 7.0], [0.0, 0.0, 8.359818], [1.72315, 0.994861, 9.970596]]}, "relaxed": {"symbols": ["S", "Pt", "Se"], "cell": [[3.606292, 0.0, 0.0], [-1.803146, 3.12314, 0.0], [0.0, 0.0, 16.576884]], "positions": [[-0.0, 2.082093, 7.0], [-0.0, 0.0, 8.224162], [1.803146, 1.041047, 9.576884]]}}, "second": {"name": "PtSeTe", "formula": "PtTeSe", "structure_type": "octahedra, like CdI₂", "edges_against_the_facing_vacuum_eV": {"r2SCAN": {"valence": -4.976, "conduction": -3.849}, "HSE06": {"valence": -5.115, "conduction": -3.682}, "HSE06_with_spin_orbit_shift": {"valence": -4.844, "conduction": -3.713}}, "edges_in_this_cell's_zone": ["Γ", "0.82 Å⁻¹ from Γ"], "gap_eV": 1.131, "least_direct_gap_eV": 1.656, "vacuum_rise_from_far_to_facing_side_eV": -0.883, "before_relaxing": {"symbols": ["Se", "Pt", "Te"], "cell": [[3.6608, 0.0, 0.0], [-1.8304, 3.170346, 0.0], [0.0, 0.0, 17.188142]], "positions": [[-0.0, 2.113564, 7.0], [0.0, 0.0, 8.444454], [1.8304, 1.056782, 10.188142]]}, "relaxed": {"symbols": ["Se", "Pt", "Te"], "cell": [[3.832608, 0.0, 0.0], [-1.916304, 3.319136, 0.0], [0.0, 0.0, 16.727501]], "positions": [[-0.0, 2.212757, 7.0], [-0.0, 0.0, 8.309944], [1.916304, 1.106379, 9.727501]]}}, "alignment": "type II, with electrons in PtSeS and holes in PtSeTe, 0.58 eV apart", "barriers_from_first_into_second_eV": {"electron": 0.555, "hole": -1.535}, "stack": {"principal_strains": [[0.0106, 0.0106], [-0.0103, -0.0103]], "spacing_A": 3.475, "rigid_binding_meV_per_A2": 15.71, "rise_of_second_sheet_by_the_dipole_eV": -0.407, "before_relaxing": {"symbols": ["S", "Pt", "Se", "S", "Pt", "Se", "S", "Pt", "Se", "S", "Pt", "Se", "S", "Pt", "Se", "S", "Pt", "Se", "S", "Pt", "Se", "S", "Pt", "Se", "S", "Pt", "Se", "S", "Pt", "Se", "S", "Pt", "Se", "S", "Pt", "Se", "S", "Pt", "Se", "Se", "Pt", "Te", "Se", "Pt", "Te", "Se", "Pt", "Te", "Se", "Pt", "Te", "Se", "Pt", "Te", "Se", "Pt", "Te", "Se", "Pt", "Te", "Se", "Pt", "Te", "Se", "Pt", "Te", "Se", "Pt", "Te", "Se", "Pt", "Te", "Se", "Pt", "Te"], "cell": [[13.14032, 0.0, 0.0], [-6.570159, 11.379851, 0.0], [0.0, 0.0, 22.796385]], "positions": [[-1.51619, 9.045523, 9.576884], [-3.032381, 10.504478, 8.352722], [-3.537778, 8.46194, 7.0], [2.021588, 8.17015, 9.576884], [0.505398, 9.629105, 8.352722], [1e-06, 7.586567, 7.0], [5.559366, 7.294777, 9.576884], [4.043176, 8.753732, 8.352722], [3.537779, 6.711194, 7.0], [9.097145, 6.419403, 9.576884], [7.580954, 7.878359, 8.352722], [7.075558, 5.835821, 7.0], [-0.505397, 5.54403, 9.576884], [-2.021587, 7.002985, 8.352722], [-2.526984, 4.960448, 7.0], [3.032382, 4.668657, 9.576884], [1.516191, 6.127612, 8.352722], [1.010794, 4.085075, 7.0], [6.57016, 3.793284, 9.576884], [5.05397, 5.252239, 8.352722], [4.548573, 3.209701, 7.0], [10.107939, 2.917911, 9.576884], [8.591748, 4.376866, 8.352722], [8.086351, 2.334328, 7.0], [0.505397, 2.042538, 9.576884], [-1.010794, 3.501493, 8.352722], [11.62413, 1.458955, 7.0], [4.043175, 1.167164, 9.576884], [2.526985, 2.62612, 8.352722], [2.021588, 0.583582, 7.0], [7.580954, 0.291791, 9.576884], [6.064763, 1.750746, 8.352722], [-1.010793, 11.08806, 7.0], [4.548573, 10.796269, 9.576884], [9.602542, 0.875373, 8.352722], [2.526986, 10.212687, 7.0], [-5.053969, 9.920896, 9.576884], [0.0, 0.0, 8.352722], [6.064764, 9.337314, 7.0], [4.690107, 7.756568, 15.796385], [3.595081, 9.653209, 14.486441], [2.500054, 7.756567, 13.068884], [7.975187, 5.859926, 15.796385], [6.880161, 7.756567, 14.486441], [5.785134, 5.859925, 13.068884], [-1.880053, 7.756568, 15.796385], [-2.975079, 9.653209, 14.486441], [-4.070106, 7.756567, 13.068884], [1.405027, 5.859926, 15.796385], [0.31, 7.756567, 14.486441], [-0.785026, 5.859925, 13.068884], [4.690107, 3.963284, 15.796385], [3.59508, 5.859926, 14.486441], [2.500054, 3.963283, 13.068884], [7.975187, 2.066642, 15.796385], [6.88016, 3.963284, 14.486441], [5.785134, 2.066642, 13.068884], [11.260267, 0.17, 15.796385], [10.16524, 2.066642, 14.486441], [9.070214, 0.17, 13.068884], [-1.880053, 3.963284, 15.796385], [-2.97508, 5.859926, 14.486441], [9.070214, 3.963283, 13.068884], [1.405027, 2.066642, 15.796385], [0.31, 3.963284, 14.486441], [-0.785026, 2.066642, 13.068884], [4.690107, 0.17, 15.796385], [3.59508, 2.066642, 14.486441], [2.500054, 0.17, 13.068884], [1.405027, 9.65321, 15.796385], [6.88016, 0.17, 14.486441], [-0.785026, 9.653209, 13.068884], [-5.165133, 9.65321, 15.796385], [0.31, 0.17, 14.486441], [5.785134, 9.653209, 13.068884]]}, "relaxed": {"symbols": ["S", "Pt", "Se", "S", "Pt", "Se", "S", "Pt", "Se", "S", "Pt", "Se", "S", "Pt", "Se", "S", "Pt", "Se", "S", "Pt", "Se", "S", "Pt", "Se", "S", "Pt", "Se", "S", "Pt", "Se", "S", "Pt", "Se", "S", "Pt", "Se", "S", "Pt", "Se", "Se", "Pt", "Te", "Se", "Pt", "Te", "Se", "Pt", "Te", "Se", "Pt", "Te", "Se", "Pt", "Te", "Se", "Pt", "Te", "Se", "Pt", "Te", "Se", "Pt", "Te", "Se", "Pt", "Te", "Se", "Pt", "Te", "Se", "Pt", "Te", "Se", "Pt", "Te"], "cell": [[13.14032, 0.0, 0.0], [-6.570159, 11.379851, 0.0], [0.0, 0.0, 22.784759]], "positions": [[-1.522646, 9.039334, 9.533772], [-3.032641, 10.504843, 8.33651], [-3.538329, 8.462635, 7.003454], [2.014645, 8.177247, 9.528079], [0.504474, 9.630538, 8.330869], [-0.001252, 7.587398, 7.00006], [5.559195, 7.298717, 9.541379], [4.043587, 8.75427, 8.334667], [3.540754, 6.712265, 7.000675], [9.097253, 6.411561, 9.540629], [7.581323, 7.87808, 8.338127], [7.079398, 5.83565, 7.001374], [-0.500869, 5.539263, 9.524635], [-2.022923, 7.002869, 8.330777], [-2.527161, 4.957455, 7.000163], [3.038918, 4.674969, 9.533082], [1.517087, 6.127293, 8.327761], [1.011744, 4.084043, 7.001732], [6.572177, 3.793927, 9.5457], [5.05601, 5.253529, 8.333984], [4.550397, 3.212251, 7.000556], [10.109349, 2.913035, 9.541045], [8.59215, 4.375617, 8.335165], [8.085301, 2.332946, 7.0], [0.512878, 2.043369, 9.539396], [-1.010938, 3.500221, 8.332018], [11.62258, 1.455634, 7.002607], [4.045705, 1.169371, 9.543687], [2.528736, 2.626146, 8.33488], [2.021196, 0.584885, 7.003998], [7.575071, 0.293115, 9.542171], [6.064126, 1.751395, 8.335647], [-1.013552, 11.091221, 7.000206], [4.545184, 10.79925, 9.54353], [9.601567, 0.875256, 8.336081], [2.525311, 10.213038, 7.001953], [-5.053579, 9.919005, 9.54585], [0.000295, -0.000812, 8.339002], [6.066096, 9.336759, 7.004621], [4.690864, 7.755348, 15.781702], [3.596546, 9.654431, 14.453622], [2.50558, 7.751141, 13.022758], [7.972894, 5.860093, 15.783285], [6.878661, 7.756284, 14.451162], [5.786978, 5.852896, 13.010181], [-1.880793, 7.757832, 15.78215], [-2.975763, 9.654262, 14.452702], [-4.069159, 7.760805, 13.011009], [1.405045, 5.859255, 15.782459], [0.309971, 7.757581, 14.458472], [-0.789734, 5.863682, 13.025748], [4.690689, 3.960656, 15.783546], [3.596837, 5.857903, 14.457208], [2.496643, 3.957275, 13.018707], [7.975254, 2.067706, 15.784759], [6.879095, 3.962494, 14.454736], [5.7872, 2.066467, 13.007918], [11.260257, 0.171189, 15.781598], [10.163703, 2.067367, 14.453927], [9.071876, 0.171086, 13.009839], [-1.882832, 3.96394, 15.782633], [-2.9779, 5.860954, 14.456575], [9.065252, 3.965268, 13.010215], [1.404643, 2.065185, 15.781506], [0.308319, 3.96174, 14.456457], [-0.79322, 2.066839, 13.011669], [4.691477, 0.170548, 15.783023], [3.59556, 2.06383, 14.453787], [2.500187, 0.171991, 13.007002], [1.406996, 9.655224, 15.782528], [6.882375, 0.171978, 14.456007], [-0.778228, 9.66054, 13.01758], [-5.165304, 9.653557, 15.780108], [0.310292, 0.169579, 14.450866], [5.786594, 9.650428, 13.006968]]}}, "run_times": ["r²SCAN+rVV10 relaxation of a free sheet in VASP, on 9×9 k-points (3 atoms): 334 s on 16 vCPUs (Intel Xeon).", "r²SCAN and HSE06 bands of a free sheet in VASP, on 18×18 k-points (3 atoms): 274 s on 16 vCPUs (AMD EPYC).", "r²SCAN bands of a free sheet with spin–orbit coupling in VASP, on 36×36 k-points (3 atoms): 374 s on 16 vCPUs (Intel Xeon).", "r²SCAN+rVV10 relaxation of a free sheet in VASP, on 8×8 k-points (3 atoms): 278 s on 16 vCPUs (AMD EPYC).", "r²SCAN and HSE06 bands of a free sheet in VASP, on 12×12 k-points (3 atoms): 87 s on 16 vCPUs (Intel Xeon).", "r²SCAN bands of a free sheet with spin–orbit coupling in VASP, on 24×24 k-points (3 atoms): 518 s on 16 vCPUs (AMD EPYC).", "r²SCAN+rVV10 search for the stack's spacing in VASP, on 2×2 k-points (75 atoms): 723 s on 60 vCPUs (AMD EPYC).", "r²SCAN+rVV10 relaxation of the stack in VASP, on 2×2 k-points (75 atoms): 1,222 s on 60 vCPUs (AMD EPYC).", "r²SCAN+rVV10 energy and dipole of the stack in VASP, on 2×2 k-points (75 atoms): 682 s on 60 vCPUs (AMD EPYC).", "r²SCAN+rVV10 energy and dipole of the stack's lower sheet in VASP, on 2×2 k-points (39 atoms): 169 s on 60 vCPUs (AMD EPYC).", "r²SCAN+rVV10 energy and dipole of the stack's upper sheet in VASP, on 2×2 k-points (36 atoms): 211 s on 60 vCPUs (Intel Xeon)."]}